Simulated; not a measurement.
{"formula": "Cu2SiSeS2", "space_group": "Imm2", "property": "Seebeck coefficient against doping and temperature", "of": {"carriers": "electrons"}, "method": {"name": "Boltzmann equation at a constant relaxation time, on r²SCAN's bands with spin–orbit coupling", "program": "The DFT code and BoltzTraP2 26.3.1", "known_error": "In our tests on 18 doped crystals with gaps under 1 eV in r²SCAN, it missed 76 measured coefficients by 24 μV/K in the median, and nine in ten by under 100."}, "notes": ["BoltzTraP2 interpolated the bands from 354 k-points that symmetry leaves distinct, and misses further points near the edges by about 1 meV.", "The undoped values hang on the gap, and the coefficient above all on the assumption that electrons and holes have the same relaxation time. At 300 K they hold only for a perfect crystal, since a real one's defects can outnumber so few carriers.", "Each mass is that of one parabolic band with as many electrons and the same conductivity or Seebeck coefficient. Those are of the electrons alone, and count the undoped crystal's own among them.", "The values without an axis are for grains of all orientations side by side.", "While one sign of carrier conducts, the coefficient depends on how the relaxation time changes with energy, and not on its length. The second set of values has scattering in proportion to the density of states, which in doped crystals missed measurements by more, nearly always falling short, and sometimes had the wrong sign.", "The highest power factor is sought among the dopings of 10¹⁷ to 10²¹ per cm³ that give the coefficient the carriers' own sign, and leave the Fermi level within 0.5 eV of the gap.", "Doping only moves the Fermi level in the static crystal's bands, which is crude at 10²¹ per cm³. Phonon drag and polarons are left out, and whether the crystal can be so doped or so heated isn't calculated.", "The remaining notes are on the crystal's structure and ground state.", "r²SCAN puts Cu's and Ag's filled d levels too high, so such a compound's gap is typically 0.6 to 1.1 eV too narrow, and can close."], "caution": "Some of these results are doubtful; see the notes after them.", "structure": {"cell": {"a": 3.745, "b": 11.056, "c": 5.371}, "sites": [["Cu", "4d", 0, 0.3252, 0], ["Si", "2a", 0, 0, 0.0602], ["Se", "2b", 0, 0.5, 0.2856], ["S", "4d", 0, 0.1631, 0.2632]], "relaxed_in": "r²SCAN", "starting_structure": "a calculated one, made by putting other elements into a structure from the Materials Project or the Crystallography Open Database and relaxing it with the learned potential PET-OMat"}, "values": {"net_doping_per_cm3": [1e+18, 1e+19, 1e+20, 1e+21], "seebeck_coefficient_microvolt_per_K": {"300 K": [-484, -290, -126, -30], "600 K": [-393, -385, -203, -61], "900 K": [-205, -303, -249, -86]}, "seebeck_coefficient_with_scattering_by_density_of_states_microvolt_per_K": {"300 K": [-413, -223, -81, -14], "600 K": [-419, -322, -148, -39], "900 K": [-268, -302, -198, -70]}, "seebeck_coefficient_by_axis_microvolt_per_K": {"a": {"300 K": [-490, -296, -130, -33], "600 K": [-410, -392, -209, -66], "900 K": [-236, -323, -256, -92]}, "b": {"300 K": [-466, -272, -105, -5], "600 K": [-485, -353, -165, -11], "900 K": [-325, -332, -200, -22]}, "c": {"300 K": [-458, -265, -116, -18], "600 K": [-115, -364, -199, -33], "900 K": [118, -76, -228, -43]}}, "conductivity_over_relaxation_time_1e18_per_ohm_m_s": {"300 K": [0.076, 0.76, 7.2, 61], "600 K": [0.12, 0.72, 7.0, 59], "900 K": [0.81, 1.1, 6.7, 58]}, "conductivity_over_relaxation_time_by_axis_1e18_per_ohm_m_s": {"a": {"300 K": [0.18, 1.8, 17, 160], "600 K": [0.3, 1.7, 17, 160], "900 K": [1.9, 2.7, 17, 160]}, "b": {"300 K": [0.036, 0.35, 3.0, 11], "600 K": [0.043, 0.27, 2.4, 10], "900 K": [0.21, 0.32, 2.0, 9.0]}, "c": {"300 K": [0.018, 0.17, 1.3, 11], "600 K": [0.033, 0.14, 1.3, 10], "900 K": [0.27, 0.28, 1.2, 9.0]}}, "undoped_seebeck_coefficient_microvolt_per_K": {"300 K": -370, "600 K": -227, "900 K": -187}, "undoped_seebeck_coefficient_with_scattering_by_density_of_states_microvolt_per_K": {"300 K": -703, "600 K": -358, "900 K": -260}, "undoped_seebeck_coefficient_by_axis_microvolt_per_K": {"a": {"300 K": -378, "600 K": -254, "900 K": -220}, "b": {"300 K": -865, "600 K": -476, "900 K": -321}, "c": {"300 K": 167, "600 K": 162, "900 K": 140}}, "undoped_conductivity_over_relaxation_time_1e18_per_ohm_m_s": {"300 K": 0.00026, "600 K": 0.09, "900 K": 0.78}, "undoped_conductivity_over_relaxation_time_by_axis_1e18_per_ohm_m_s": {"a": {"300 K": 0.0006, "600 K": 0.21, "900 K": 1.9}, "b": {"300 K": 9.2e-05, "600 K": 0.026, "900 K": 0.2}, "c": {"300 K": 9.5e-05, "600 K": 0.031, "900 K": 0.27}}, "undoped_carriers_of_each_sign_per_cm3": {"300 K": 2400000000000000.0, "600 K": 8.9e+17, "900 K": 8.3e+18}, "fermi_level_above_the_conduction_band_bottom_eV": {"300 K": [-0.08, -0.01, 0.08, 0.32], "600 K": [-0.19, -0.09, 0.04, 0.32], "900 K": [-0.21, -0.17, 0.0, 0.3]}, "conductivity_mass_in_electron_masses": {"300 K": [0.37, 0.37, 0.39, 0.46], "600 K": [0.39, 0.4, 0.41, 0.47], "900 K": [0.42, 0.42, 0.43, 0.49]}, "seebeck_mass_in_electron_masses": {"300 K": [0.93, 0.94, 1.0, 1.0], "600 K": [1.0, 1.0, 1.1, 1.0], "900 K": [1.1, 1.1, 1.1, 1.0]}, "highest_power_factor_over_relaxation_time_1e10_W_per_m_K2_s": {"300 K": 11, "600 K": 33, "900 K": 54}, "doping_at_that_power_factor_per_cm3": {"300 K": 1e+20, "600 K": 3e+20, "900 K": 4e+20}, "seebeck_coefficient_at_that_power_factor_microvolt_per_K": {"300 K": -117, "600 K": -136, "900 K": -152}, "gap_of_these_bands_eV": 0.5}, "ground_state": {"method": "r²SCAN", "program": "dft", "energy_above_hull_meV_per_atom": 5, "magnetic_order": "none"}, "notes_on_the_results": {"notes": ["The undoped crystal's own electrons and holes change the coefficient by 10 μV/K or more up to 10¹⁸ per cm³ at 600 K and up to 10¹⁹ at 900 K, and the second set's often at heavier doping and lower temperature too. Those values hang on the gap, and on giving electrons and holes the same relaxation time. r²SCAN usually makes a gap too narrow. HSE06 gives these bands a gap of 1.26 eV.", "The bands have a gap of 0.50 eV, against a gap of 0.50 eV without spin–orbit coupling.", "Within 0.3 eV of their bottom, the conduction bands have minima at a point near k = (0, 1, 0.22) (2 valleys) and at Γ (one valley, 0.10 eV higher). Here k is in the reciprocal axes of the conventional cell. Valleys with a barrier of under 15 meV between them count as one."]}, "run_times": {"this_property": ["r²SCAN+SOC single point with band energies, 4 runs (6 atoms, 160 k-points): from 10 s (bands at 10 k-points) to 1.9 min (bands at 116 k-points) on 4 vCPUs, summing to 4.1 min.", "BoltzTraP2, band interpolation and Boltzmann transport (6 atoms, 10 bands, 354 irreducible k-points): 22 s on 4 vCPUs (AMD EPYC).", "BoltzTraP2, band interpolation and search for valleys (6 atoms, 10 bands, 354 irreducible k-points): 15 s on 4 vCPUs (Intel Xeon).", "Together these used 19 vCPU-minutes."]}}